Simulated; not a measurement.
{"formula": "La2Ir3PtSi4", "space_group": "P-4m2", "property": "Bader charges", "method": {"name": "r²SCAN, with Bader's analysis of the density", "program": "our DFT code", "known_error": "In our tests on over 100 crystals, our DFT code's and VASP's mean charges of an element differed by 0.01 e in the median, and by about 0.3 e at most, in perchlorates, where our DFT code's match a calculation with all the electrons."}, "notes": ["Sites are numbered by element in the order of the structure's list, and are given only where an element's atoms differ by 0.05 e or more.", "A Bader charge is not an oxidation state: in a salt it's usually smaller, and in an alloy it also counts how the atoms share the space.", "Our own script averages the atoms' charges, and gives any maximum of the density on a bond between two like atoms of a non-metal or metalloid to those atoms.", "Electrons between the atoms, as in an electride, count as an atom's unless the density has a maximum there.", "The values leave out spin–orbit coupling."], "structure": {"cell": {"a": 4.198, "c": 10.072}, "sites": [["La", "2g", 0, 0.5, 0.2596], ["Ir", "1a", 0, 0, 0], ["Ir", "2g", 0, 0.5, 0.6251], ["Pt", "1b", 0.5, 0.5, 0], ["Si", "1c", 0.5, 0.5, 0.5], ["Si", "1d", 0, 0, 0.5], ["Si", "2g", 0, 0.5, 0.8659]], "relaxed_in": "r²SCAN", "starting_structure": "a calculated one from the Alexandria database"}, "values": {"mean_charges_e": {"La": 1.61, "Ir": -1.72, "Pt": -1.16, "Si": 0.77}, "charges_of_unlike_sites_e": {"Ir1": -1.16, "Ir2": -2.0, "Si1": 0.84, "Si2": 0.84, "Si3": 0.71}, "mean_basin_volumes_Å3": {"La": 19.4, "Ir": 23.1, "Pt": 21.5, "Si": 12.0}}, "ground_state": {"method": "r²SCAN", "program": "our DFT code", "energy_above_hull_meV_per_atom": 64, "magnetic_order": "none"}, "run_times": {"this_property": ["Our DFT code, r²SCAN single point with Bader charges (10 atoms, 486 k-points): 50 s on 4 vCPUs (AMD EPYC)."]}}